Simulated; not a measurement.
{"formula": "Li3N", "space_group": "P6/mmm", "property": "relaxed structure and ground state", "method": {"name": "BLYP", "program": "dft", "in_general": "The crystal is relaxed with density functional theory in a plane-wave PAW code, using BLYP, a GGA functional, with spin. DFT starts from a learned potential's guess (PET-MAD or PET-OMat) where that lies near the starting structure, and from the starting structure too where the guess goes far. A few collinear magnetic orders are tried wherever a moment survives, and the relaxation keeps the starting symmetry unless such an order lowers it. All this is at 0 K, for perfectly ordered crystals, without zero-point energy, spin–orbit coupling, a Hubbard U or long-range dispersion forces."}, "values": {"volume_Å3_per_atom": 11.12, "density_g_per_cm3": 1.3, "formation_energy_eV_per_atom": -0.533, "band_gap_eV": 1.35, "least_direct_gap_eV": 1.56, "magnetic_order": "none"}, "structure": {"cell": {"a": 3.642, "c": 3.871}, "sites": [["Li", "1a", 0, 0, 0], ["Li", "2d", "1/3", "2/3", 0.5], ["N", "1b", 0, 0, 0.5]], "relaxed_in": "BLYP", "starting_structure": "a measured one from the Crystallography Open Database", "before_relaxation": {"space_group": "P6/mmm", "cell": {"a": 3.677, "c": 3.88}, "sites": [["Li", "1a", 0, 0, 0], ["Li", "2d", "1/3", "2/3", 0.5], ["N", "1b", 0, 0, 0.5]]}}, "measured": ["Measured at an unlisted temperature: a = 3.677 Å and c = 3.880 Å (Cabana et al., Inorganic Chemistry, 2004; COD 4311893). The relaxed volume is 2.1% smaller."], "notes_on_the_results": {"notes": ["Relaxed Li₃N: space group P6/mmm, 4 atoms in the primitive cell, 11.12 Å³ per atom, 1.30 g/cm³", "Neighbours: Li1 has 2 N at 1.94 Å (180° apart). Li2 has 3 N at 2.10 Å and 3 Li at 2.10 Å. N has 8 Li (2 at 1.94 and 6 at 2.10 Å) [NLi₈ hexagonal bipyramid].", "Formation energy: −0.533 eV per atom, from bcc Li (space group Im-3m) and N₂ molecules.", "Magnetism: no moments survive from a start with parallel spins.", "Band gap (BLYP): 1.35 eV, indirect, from A to Γ. The least direct gap is 1.56 eV, at Γ."]}, "run_times": {"this_calculation": ["BLYP single point, 2 runs (4 atoms): 1 s (10×10×10 k-mesh) and 4 s (294 k-points, spin-polarised) on 4 vCPUs (AMD EPYC).", "BLYP relaxation (4 atoms, 294 k-points, 5 steps): 4 s on 4 vCPUs (AMD EPYC).", "BLYP single point with band energies, 2 runs (4 atoms, 294 k-points): 1 s (bands at 120 k-points) and 2 s (bands at 12 k-points) on 4 vCPUs (AMD EPYC).", "Together these used 48 vCPU-seconds."]}}